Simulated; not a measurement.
{"material": "amorphous Si₉₀Mg₁₀ oxynitride with 16% N", "nominal_atomic_percent": {"Mg": 3.62, "N": 10.2, "O": 53.56, "Si": 32.62}, "how_its_cells_were_made": "The learned potential PET-MAD-S 1.6 cooled 6 melts of about 98 atoms (starting temperature 3700 to 4300 K) at 82 to 95 K/ps, with its pressure corrected to DFT's, to 45% of their starting temperature, and then to 300 K in a few ps. VASP, in r²SCAN+rVV10 without spin, then relaxed each glass's atoms and volume at 0 K. Springs kept the hot anions from pairing. So fast a quench leaves more disorder than a real glass has, and the composition may really crystallise or unmix.", "cell": "Number 4 of 6. One cell's values scatter about the glass's.", "atoms_in_the_cell": {"Mg": 3, "N": 10, "O": 52, "Si": 32}, "structure": {"method": "A learned potential's quench, last relaxed in r²SCAN+rVV10 by our DFT code.", "cubic_cell_side_angstrom": 10.93, "positions_angstrom": {"Mg": [[5.39, 6.97, 10.71], [2.07, 8.01, 10.18], [1.8, 3.0, 2.7]], "N": [[5.68, 1.45, 2.4], [1.63, 7.43, 1.25], [8.56, 9.01, 5.29], [6.0, 6.47, 6.93], [3.74, 3.25, 1.61], [0.77, 0.52, 7.93], [10.56, 3.39, 2.54], [7.14, 0.02, 3.74], [3.64, 7.82, 3.43], [8.73, 6.84, 7.35]], "O": [[7.82, 0.29, 0.11], [2.83, 1.81, 6.21], [8.28, 4.73, 5.78], [9.12, 4.54, 0.4], [2.38, 7.71, 5.94], [10.44, 0.62, 3.07], [1.46, 5.65, 8.7], [1.57, 10.21, 2.04], [8.33, 2.0, 2.14], [2.99, 1.0, 8.69], [6.14, 6.85, 3.33], [10.71, 8.92, 3.55], [3.84, 5.79, 5.19], [3.62, 8.89, 0.78], [3.64, 0.63, 0.93], [10.78, 5.06, 6.65], [5.64, 4.1, 5.82], [8.13, 5.14, 2.68], [7.61, 5.02, 9.09], [2.13, 1.44, 3.79], [4.39, 0.24, 4.4], [1.38, 3.22, 7.87], [6.78, 0.17, 6.24], [9.97, 9.27, 7.51], [1.82, 4.83, 1.61], [5.89, 8.91, 4.96], [1.86, 10.15, 10.41], [2.55, 10.27, 5.78], [6.69, 0.78, 8.75], [3.31, 4.53, 10.22], [9.91, 10.53, 9.63], [9.95, 9.82, 1.18], [3.87, 4.96, 7.67], [10.42, 6.02, 2.09], [8.44, 7.78, 2.84], [8.11, 2.62, 9.88], [7.36, 2.66, 7.02], [7.17, 8.98, 7.41], [5.65, 2.03, 10.8], [10.25, 1.38, 0.61], [4.04, 6.21, 1.19], [1.57, 6.22, 3.77], [9.86, 6.77, 4.91], [6.93, 6.75, 0.84], [9.04, 0.81, 7.41], [2.19, 9.18, 8.2], [6.4, 7.42, 9.06], [5.38, 9.45, 2.52], [7.31, 2.73, 4.37], [3.61, 6.98, 9.47], [10.11, 4.15, 8.99], [4.47, 8.85, 7.25]], "Si": [[7.29, 6.27, 8.15], [9.39, 8.11, 4.08], [7.19, 1.64, 3.19], [2.7, 10.29, 0.92], [7.44, 1.09, 7.36], [2.94, 0.75, 4.94], [1.97, 1.76, 7.57], [9.43, 5.81, 6.14], [0.44, 4.52, 8.06], [5.82, 8.06, 7.57], [9.55, 4.64, 1.98], [3.31, 4.67, 0.92], [7.42, 6.59, 2.33], [2.92, 9.02, 6.7], [9.95, 1.9, 2.15], [4.82, 5.35, 6.4], [7.03, 1.45, 10.19], [5.49, 10.92, 3.23], [3.09, 5.53, 8.97], [8.75, 4.08, 9.86], [10.14, 10.8, 8.06], [1.05, 6.18, 2.18], [2.8, 6.87, 4.59], [7.16, 3.57, 5.71], [9.43, 0.04, 0.16], [10.91, 10.11, 2.47], [5.32, 8.21, 3.59], [4.66, 1.95, 1.18], [3.21, 7.59, 1.76], [8.68, 8.5, 6.91], [7.17, 10.0, 5.11], [1.96, 10.68, 8.87]]}}, "density": {"method": "The volume that VASP's r²SCAN+rVV10 gave after the learned potential's quench.", "known_error": "It was 4% from the measured density (root mean square) in 45 oxide glasses and dense films.", "g_per_cm3": 2.47}, "thermal_conductivity": {"method": "Calculated by the harmonic theory of Allen and Feldman, in r²SCAN+rVV10 without spin, by our plane-wave PAW DFT code. That relaxed the cell's atoms again at its volume, to 0.003 eV/Å, and found its force constants by perturbation theory, at 500 eV and Γ. They were interpolated to 4×4×4 wavevectors, with the long-ranged forces of the Born charges. A mode's diffusivity sums its couplings to the others by the heat flux, and we gave that sum's delta function a Gaussian's standard deviation of 1.6 meV, which is four spacings of the lower half of the modes. The modes have Bose–Einstein statistics, and the structure is frozen at every temperature. Anharmonicity, the long free paths of sound waves, any electrons' heat and a film's interfaces are left out.", "known_error": "It usually reads low, and it failed its check on films. For about 55 bulk oxide glasses at room temperature, it gave a median 0.8 of the measured value, and 0.65 to 1.1 for eight in ten. About a quarter of those were measured as diffusivities, which we multiplied by our own heat capacities. For 19 oxide and nitride films the median was 0.8 too, but that range was 0.5 to 1.6, and it predicted the changes between one laboratory's films no better than assuming none. In–Zn and In–Ga–Zn oxides read 0.45 to 0.75, and no oxide of Hf or Zr could be checked. Other temperatures are nearly unchecked, and the cold values can be much lower still, as Si₃N₄'s was at 100 K.", "at_300_k_w_per_m_k": 1.02, "along_x_y_and_z_at_300_k_w_per_m_k": [0.988, 1.04, 1.02], "by_temperature_w_per_m_k": {"100 K": 0.466, "150 K": 0.679, "200 K": 0.828, "250 K": 0.936, "300 K": 1.02, "400 K": 1.13, "500 K": 1.19, "600 K": 1.24}}, "dielectric_response": {"method": "Perturbation theory in r²SCAN+rVV10 by our DFT code, on a shifted 2×2×2 mesh, with the ions' part from the harmonic modes at Γ. One soft mode can dominate that part in a cell.", "known_error": "These weren't themselves checked against measurements. In 356 oxide cells both constants were a median 2% above those of a method in VASP, whose static constant erred by about 25% against measured oxides. That one was 1.6 to 1.8 times too high for five of nine films with much La or Zr, and only 0.4 to 0.6 of the four highest measured constants, those of Nb₂O₅, SrTa₂O₆, LaLuO₃ and a bismuth borate.", "electronic_dielectric_constant": 2.48, "static_dielectric_constant": 4.88, "mean_born_charges_e": {"Mg": 2.05, "N": -1.96, "O": -1.71, "Si": 3.19}}, "run_times": ["r²SCAN+rVV10 relaxation, perturbation theory with a field and Allen–Feldman sums in our DFT code (97 atoms): 332 s on 16 vCPUs (AMD EPYC)."]}